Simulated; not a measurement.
{"formula": "SrMn6O11", "space_group": "Cmc2_1", "property": "altermagnetism and spin splitting", "method": {"name": "r²SCAN+U (U = 1.7 eV on Mn)", "program": "dft", "known_error": "Its classing of a given order agreed with a second analysis for all 137 antiferromagnets in our tests, and r²SCAN overstated the largest splitting by 40% in the one metal that we set against photoemission (Yang et al., arXiv:2405.12575)."}, "notes": ["These values belong to the calculated collinear order, which may well not be the real one, and another order would have others.", "The remaining notes are on the crystal's structure and ground state.", "In our tests on oxides, the gap in r²SCAN with a U missed measured ones by 0.5 eV on average, and was about as often too wide as too narrow.", "r²SCAN+U can choose the wrong magnetic order, or give one to a crystal that really has none.", "With a U, an order of the d orbitals can distort a crystal far more than it really does."], "caution": "The crystal's structure or ground state is in some doubt; see the notes after the results.", "structure": {"cell": {"a": 5.659, "b": 10.422, "c": 12.959}, "sites": [["Sr", "4a", 0, 0.1594, 0], ["Mn", "4a", 0, 0.0061, 0.2487], ["Mn", "4a", 0, 0.1677, 0.4934], ["Mn", "4a", 0, 0.4892, 0.5986], ["Mn", "4a", 0, 0.4976, 0.3934], ["Mn", "8b", 0.2489, 0.2431, 0.7481], ["O", "4a", 0, 0.1757, 0.6662], ["O", "4a", 0, 0.1875, 0.3312], ["O", "4a", 0, 0.3086, 0.8312], ["O", "4a", 0, 0.3261, 0.1642], ["O", "4a", 0, 0.3477, 0.5073], ["O", "8b", 0.2224, 0.4448, 0.9995], ["O", "8b", 0.239, 0.0864, 0.8251], ["O", "8b", 0.2402, 0.0961, 0.1724]], "relaxed_in": "r²SCAN+U (U = 1.7 eV on Mn)", "starting_structure": "a guess, made by putting other elements into another crystal's structure, and relaxing or resizing it with learned potentials"}, "values": {"is_altermagnet": true, "largest_spin_moment_within_a_sphere_μB": 3.65, "wave_type": "d", "mean_splitting_in_the_top_1_eV_of_filled_states_eV": 0.005, "mean_splitting_in_the_bottom_1_eV_of_empty_states_eV": 0.004, "largest_splitting_in_those_filled_states_eV": 0.042, "is_clearly_below_other_sorts_of_order": false, "best_other_order_less_best_altermagnet_meV_per_magnetic_atom": null}, "ground_state": {"method": "r²SCAN+U", "program": "dft", "energy_above_hull_meV_per_atom": 21, "magnetic_order": "antiferromagnetic", "kind_of_order_is_decided_in_this_method": false}, "notes_on_the_results": {"notes": ["In the calculated order, spins are opposed in all of the Mn3–Mn4 pairs at 2.66 Å and in none of the Mn5–Mn5 pairs at 2.82 Å. An element's sites are numbered as they come in the structure. The real crystal's pattern can be another.", "It is an altermagnet, of d-wave type. No translation or inversion takes one spin's atoms to the other's, but a twofold screw rotation does. So the two spins' bands are split, with a sign that changes across two surfaces through Γ. Of the orders that were searched, the best that isn't an altermagnet came out no higher than it. That compares the best order of each sort on the structure and k-points of the search's rougher runs, and so leaves out what each gains by relaxing. An order that alternates from cell to cell is no altermagnet. For each of the 5 distinct ways to double the cell, the one that is most like this order was also run, with no atom moved from this order's own relaxed structure. The lowest of those, which alternates across the (110) planes, lies 16 meV per Mn higher.", "The splittings leave out spin–orbit coupling, and are between each band and the same band of the other spin at its k-point. A mean splitting is over a mesh of 251 k-points that is skewed to keep off the planes where symmetry allows no splitting. The largest splitting found in the top 1 eV of the filled states is 0.042 eV, between −0.40 and −0.36 eV from the valence top, at a point near k = (0.02, 0.59, 0.25). Bands are paired in order of energy, which understates a splitting where they cross. Here k is in the reciprocal axes of the conventional cell.", "Its class and wave type belong to the distorted crystal, and can be others in space group Cmcm, with which the relaxation began.", "The remaining notes are on the crystal's structure and ground state.", "The crystal's relaxation began in space group Cmcm with 36 atoms in the primitive cell, and didn't keep that symmetry.", "The magnetic order is undecided, since the runs disagree on how the lowest states rank.", "Against the structure on which the magnetic orders were first compared, the lowest one's relaxation shifts atoms by up to 0.12 Å."]}, "run_times": {"this_property": ["r²SCAN+U single point with band energies (36 atoms, 147 k-points, bands at 125 k-points, spin-polarised): 3.3 min on 16 vCPUs (Intel Xeon).", "r²SCAN+U single point, 6 runs (spin-polarised): from 39 s (36 atoms, 96 k-points) to 1.9 min (72 atoms, 48 k-points) on 16 vCPUs (AMD EPYC), summing to 7.5 min.", "Together these used 2.9 vCPU-hours."]}}